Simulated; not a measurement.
{"formula": "Cs3AcSb2O8", "space_group": "P-3m1", "property": "band gap", "method": {"name": "HSE06, without phonons or spin–orbit coupling, but for the values that name the coupling", "program": "dft", "known_error": "In our tests on crystals other than halides to which it gave 4 to 6 eV, HSE06 missed 14 measured band gaps by 0.4 eV on average, nearly always too narrow, and 28 edges of absorption by as much, either way."}, "notes": ["The change that spin–orbit coupling makes to the gap is from HSE06 made self-consistent with it."], "structure": {"cell": {"a": 6.513, "c": 8.468}, "sites": [["Cs", "1a", 0, 0, 0], ["Cs", "2d", "1/3", "2/3", 0.3033], ["Ac", "1b", 0, 0, 0.5], ["Sb", "2d", "1/3", "2/3", 0.7577], ["O", "2d", "1/3", "2/3", 0.9757], ["O", "6i", 0.1781, 0.8219, 0.6719]], "relaxed_in": "r²SCAN", "starting_structure": "a calculated one from the Alexandria database"}, "values": {"band_gap_eV": 4.57, "gap_type": "direct", "valence_top_at": "Γ", "conduction_bottom_at": "Γ", "least_direct_gap_eV": 4.57, "band_gap_with_spin_orbit_eV": 4.52, "least_direct_gap_with_spin_orbit_eV": 4.52}, "ground_state": {"method": "r²SCAN", "program": "dft", "energy_above_hull_meV_per_atom": 48, "band_gap_eV": 3.51, "band_gap_with_spin_orbit_eV": 3.47, "magnetic_order": "none"}, "run_times": {"this_property": ["HSE06 single point with band energies (14 atoms, 18 k-points, bands at 2 k-points): 29 s on 16 vCPUs (Intel Xeon).", "HSE06 single point (14 atoms, 18 k-points): 10 s on 16 vCPUs (Intel Xeon).", "HSE06+SOC single point (14 atoms, 18 k-points): 2.2 min on 32 vCPUs (AMD EPYC).", "Together these used 80 vCPU-minutes."]}}